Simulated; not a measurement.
{"formula": "Ti2VZn", "space_group": "P4/mmm", "property": "magnetic ordering temperature, exchange couplings and magnons", "method": {"name": "r²SCAN linear response, with a classical Monte Carlo", "program": "The DFT code and UppASD 6.0.2"}, "notes": ["These values belong to the calculated collinear order, which may well not be the real one, and another order would have others.", "The spins are turned slightly, with all the electrons free to relax, and the energy is mapped on E = −Σ J e·e over pairs of unit vectors, so a positive J favours parallel spins.", "The Curie–Weiss temperature is much rougher than an ordering temperature, and can have the wrong sign where couplings compete.", "A coupling's neighbours are the number of such pairs that an atom of its first site has, on average.", "The remaining notes are on the crystal's structure and ground state.", "r²SCAN can give a metal moments that are too large, or that the real one lacks, and can choose the wrong order."], "caution": "The crystal's structure or ground state is in some doubt; see the notes after the results.", "values": {"curie_temperature_K": 731, "mean_field_temperature_K": 861, "curie_weiss_temperature_K": 861, "model_keeps_the_order": true, "magnon_bandwidth_meV": 315, "spin_wave_stiffness_meV_Å2": 854, "exchange_stiffness_pJ_per_m": 13, "mean_spins_with_what_they_induce_μB": {"V": 2.43}, "chief_couplings": [{"pair": "V–V", "distance_Å": 3.24, "neighbours": 2, "J_meV": 6.8}, {"pair": "V–V", "distance_Å": 4.4, "neighbours": 4, "J_meV": 20.0}, {"pair": "V–V", "distance_Å": 5.47, "neighbours": 8, "J_meV": 13.8}, {"pair": "V–V", "distance_Å": 6.23, "neighbours": 4, "J_meV": 1.8}, {"pair": "V–V", "distance_Å": 6.49, "neighbours": 2, "J_meV": -5.1}, {"pair": "V–V", "distance_Å": 9.39, "neighbours": 8, "J_meV": 1.0}]}, "structure": {"cell": {"a": 4.403, "c": 3.244}, "sites": [["Ti", "2e", 0, 0.5, 0.5], ["V", "1a", 0, 0, 0], ["Zn", "1c", 0.5, 0.5, 0]], "relaxed_in": "r²SCAN", "starting_structure": "a calculated one from the Alexandria database"}, "ground_state": {"method": "r²SCAN", "program": "dft", "energy_above_hull_meV_per_atom": 23, "magnetic_order": "ferromagnetic"}, "notes_on_the_results": {"notes": ["In this calculation it is a metal. The moment on Ti (0.11 μB) counts as induced, and not as a spin. Induced moments are by Hirshfeld's partitioning.", "All of one atom's couplings add up to: V +223 meV. The model fades them out between 12 and 24 Å, and each sum is of the faded ones, though the chief couplings are given whole.", "In the model this order is stable against every small turn, so no spiral, canting or other order lies lower.", "The magnons are from linear spin-wave theory without anisotropy. Their stiffness is the geometric mean of three principal values that run from 530 to 1100 meV Å². The higher magnons would be broadened by the electrons' spin flips.", "The response is on a k-mesh of 1,458 points, with a smearing of 0.1 eV.", "A metal's distant couplings converge slowly. In our test on 142 metals of up to 16 atoms, by the force theorem, a k-mesh 1.5 times as fine, with the couplings faded out by 36 Å, changed the mean-field temperature by a median 1%. It changed those stiffnesses and magnon speeds that we would give as values by a median 3%, and one in ten by over 14%, and it reversed the order's stability against small turns in 9 of the metals.", "The remaining notes are on the crystal's structure and ground state.", "The crystal's relaxation moved far from the starting structure."]}, "run_times": {"this_property": ["r²SCAN single point (4 atoms, 216 k-points, spin-polarised, light settings): 9 s on 4 vCPUs (Intel Xeon).", "r²SCAN single point with exchange couplings (4 atoms, 1,458 k-points, spin-polarised): 3.8 min on 4 vCPUs (Intel Xeon).", "UppASD, classical Heisenberg Monte Carlo temperature scan with the model's ground state and spin waves (1 spin and 467 couplings per cell, supercells of some thousands of spins): 7.0 min on 2 vCPUs (Intel Xeon).", "Together these used 30 vCPU-minutes."]}}